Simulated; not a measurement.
{"material": "amorphous Sc₀.₇Ti₀.₃O₁.₆₅ on 4H-SiC", "family": "amorphous insulators on GaN and silicon carbide", "design": {"channel": "4H-SiC", "host": "Sc", "guest": "Ti", "share": 0.3, "nitrogen": 0}, "what": "one periodic stack of amorphous Sc₀.₇Ti₀.₃O₁.₆₅ and 4H-SiC(0001), with two interfaces", "formula": "Sc26Ti11C120H24O73Si120", "method": "Quenched from the melt with the learned potential PET-MAD, and partly relaxed in r²SCAN with the channel's inner planes held. The barriers use this stack's line-up, HSE06 edges for the channel, and dielectric-dependent PBE0 edges for the vibrating glass. The channel is two mirrored halves, whose backs are capped with hydrogen and face each other across a gap.", "check_against_measurements": {"summary": "Barriers for holes were compared with 18 photoemission values from three groups, mostly of simple oxides on GaN. A change of insulator within one group's values was 0.63 eV off, against 1.03 eV for predicting no change, but among the metal oxides alone it was hardly better than predicting no change. Barriers for electrons failed the same check (1.6 eV off, no better than no change), and oxynitrides, the interface's own dipole and the other properties are unchecked.", "properties": {"barrier for holes": {"bar": "missed, with an error in a change of 0.63 eV, where 0.5 was allowed and predicting no change gives 1.03", "least_change_taken_as_resolved": "0.65 eV"}}, "failed": {"barrier for electrons": "an error in a change of 1.63 eV, against a bar of 0.50 and 1.60 for predicting no change"}}, "known_limit": "Against 12 measured cases on GaN and SiC, ten of this method's conduction edges were within about 0.8 eV, as often high as low. MgO's was about 3 eV too low, and that of an oxide of Al and Ti 1.5 eV too high. So a change in the barrier for electrons between insulators was no better than predicting none.", "caveats": ["By our own rule, a cell is partly crystallised if its cations' strongest Bragg peak is over half a perfect crystal's. Glassy ones have 0.15 to 0.4 of it, and some lie between.", "The hybrid's gaps of these glasses can miss those of real films by about 2 eV either way. Silica's is 9.9 eV against a measured 8.9 (Afanas'ev and Stesmans, 2000), and MgO's barriers on GaN are 2.3 eV for holes and 0.1 for electrons, against a measured 1.2 and 2.8 (Supardan and colleagues, 2019)."], "quench_ps": 13.8, "partly_crystallised": false, "strongest_bragg_peak_of_the_cations": 0.286, "barriers_ev": {"electrons": 0.244, "holes": 1.866}, "r2scan_gap_at_one_k_point_ev": 2.021, "largest_force_left_ev_angstrom": 0.073, "structure_from_learned_potential": {"lattice_angstrom": [[9.228, 5.328, 0.0], [-9.228, 5.328, 0.0], [0.0, 0.0, 43.186]], "sites_fractional": [["Si", 0.0002, 0.5038, 0.6338], ["Si", 0.1651, 0.8345, 0.6348], ["Si", 0.003, 0.0065, 0.6348], ["Si", 0.1679, 0.3369, 0.635], ["Si", 0.3362, 0.6682, 0.6344], ["Si", 0.3375, 0.1687, 0.6347], ["Si", 0.5018, 0.5011, 0.6347], ["Si", 0.6674, 0.8336, 0.6346], ["Si", 0.5033, 0.0016, 0.6356], ["Si", 0.6671, 0.3336, 0.6345], ["Si", 0.8357, 0.6699, 0.6347], ["Si", 0.8356, 0.169, 0.6342], ["C", 0.168, 0.6691, 0.6204], ["C", 0.3349, 0.9998, 0.6208], ["C", 0.1705, 0.1709, 0.6205], ["C", 0.334, 0.5009, 0.6199], ["C", 0.5017, 0.8354, 0.6202], ["C", 0.5019, 0.3343, 0.6201], ["C", 0.669, 0.6686, 0.6201], ["C", 0.8347, 0.002, 0.6205], ["C", 0.6686, 0.1677, 0.62], ["C", 0.8333, 0.5016, 0.6201], ["C", 0.0012, 0.8381, 0.6201], ["C", 0.001, 0.3364, 0.6201], ["Si", 0.1669, 0.6671, 0.5764], ["Si", 0.3336, 0.9997, 0.5767], ["Si", 0.1675, 0.1676, 0.5765], ["Si", 0.3333, 0.4999, 0.5764], ["Si", 0.5002, 0.8337, 0.5765], ["Si", 0.5002, 0.3334, 0.5764], ["Si", 0.6671, 0.6671, 0.5765], ["Si", 0.8334, 0.0001, 0.5764], ["Si", 0.6668, 0.1666, 0.5763], ["Si", 0.833, 0.5001, 0.5763], ["Si", 0.0001, 0.8344, 0.5764], ["Si", 0.0001, 0.3339, 0.5763], ["C", 0.1667, 0.5, 0.5618], ["C", 0.3333, 0.8333, 0.5618], ["C", 0.1667, 1.0, 0.5618], ["C", 0.3333, 0.3333, 0.5618], ["C", 0.5, 0.6667, 0.5618], ["C", 0.5, 0.1667, 0.5618], ["C", 0.6667, 0.5, 0.5618], ["C", 0.8333, 0.8333, 0.5618], ["C", 0.6667, 1.0, 0.5618], ["C", 0.8333, 0.3333, 0.5618], ["C", 0.0, 0.6667, 0.5618], ["C", 0.0, 0.1667, 0.5618], ["Si", 0.1667, 0.5, 0.518], ["Si", 0.3333, 0.8333, 0.518], ["Si", 0.1667, 1.0, 0.518], ["Si", 0.3333, 0.3333, 0.518], ["Si", 0.5, 0.6667, 0.518], ["Si", 0.5, 0.1667, 0.518], ["Si", 0.6667, 0.5, 0.518], ["Si", 0.8333, 0.8333, 0.518], ["Si", 0.6667, 1.0, 0.518], ["Si", 0.8333, 0.3333, 0.518], ["Si", 0.0, 0.6667, 0.518], ["Si", 0.0, 0.1667, 0.518], ["C", 0.1667, 0.6667, 0.5034], ["C", 0.3333, 0.0, 0.5034], ["C", 0.1667, 0.1667, 0.5034], ["C", 0.3333, 0.5, 0.5034], ["C", 0.5, 0.8333, 0.5034], ["C", 0.5, 0.3333, 0.5034], ["C", 0.6667, 0.6667, 0.5034], ["C", 0.8333, 0.0, 0.5034], ["C", 0.6667, 0.1667, 0.5034], ["C", 0.8333, 0.5, 0.5034], ["C", 0.0, 0.8333, 0.5034], ["C", 0.0, 0.3333, 0.5034], ["Si", 0.1667, 0.6667, 0.4596], ["Si", 0.3333, 0.0, 0.4596], ["Si", 0.1667, 0.1667, 0.4596], ["Si", 0.3333, 0.5, 0.4596], ["Si", 0.5, 0.8333, 0.4596], ["Si", 0.5, 0.3333, 0.4596], ["Si", 0.6667, 0.6667, 0.4596], ["Si", 0.8333, 0.0, 0.4596], ["Si", 0.6667, 0.1667, 0.4596], ["Si", 0.8333, 0.5, 0.4596], ["Si", 0.0, 0.8333, 0.4596], ["Si", 0.0, 0.3333, 0.4596], ["C", 1.0, 0.5, 0.4452], ["C", 0.1667, 0.8333, 0.4452], ["C", 0.0, 0.0, 0.4452], ["C", 0.1667, 0.3333, 0.4452], ["C", 0.3333, 0.6667, 0.4452], ["C", 0.3333, 0.1667, 0.4452], ["C", 0.5, 0.5, 0.4452], ["C", 0.6667, 0.8333, 0.4452], ["C", 0.5, 1.0, 0.4452], ["C", 0.6667, 0.3333, 0.4452], ["C", 0.8333, 0.6667, 0.4452], ["C", 0.8333, 0.1667, 0.4452], ["Si", 1.0, 0.5, 0.4014], ["Si", 0.1667, 0.8333, 0.4014], ["Si", 0.0, 0.0, 0.4014], ["Si", 0.1667, 0.3333, 0.4014], ["Si", 0.3333, 0.6667, 0.4014], ["Si", 0.3333, 0.1667, 0.4014], ["Si", 0.5, 0.5, 0.4014], ["Si", 0.6667, 0.8333, 0.4014], ["Si", 0.5, 1.0, 0.4014], ["Si", 0.6667, 0.3333, 0.4014], ["Si", 0.8333, 0.6667, 0.4014], ["Si", 0.8333, 0.1667, 0.4014], ["C", 0.1667, 0.6667, 0.3867], ["C", 0.3333, 0.0, 0.3867], ["C", 0.1667, 0.1667, 0.3867], ["C", 0.3333, 0.5, 0.3867], ["C", 0.5, 0.8333, 0.3867], ["C", 0.5, 0.3333, 0.3867], ["C", 0.6667, 0.6667, 0.3867], ["C", 0.8333, 0.0, 0.3867], ["C", 0.6667, 0.1667, 0.3867], ["C", 0.8333, 0.5, 0.3867], ["C", 0.0, 0.8333, 0.3867], ["C", 0.0, 0.3333, 0.3867], ["H", 0.1667, 0.6667, 0.362], ["H", 0.3333, 0.0, 0.362], ["H", 0.1667, 0.1667, 0.362], ["H", 0.3333, 0.5, 0.362], ["H", 0.5, 0.8333, 0.362], ["H", 0.5, 0.3333, 0.362], ["H", 0.6667, 0.6667, 0.362], ["H", 0.8333, 0.0, 0.362], ["H", 0.6667, 0.1667, 0.362], ["H", 0.8333, 0.5, 0.362], ["H", 0.0, 0.8333, 0.362], ["H", 0.0, 0.3333, 0.362], ["Si", 0.0048, 0.5034, 0.999], ["Si", 0.1666, 0.8412, 0.9982], ["Si", 0.0006, 0.003, 0.9996], ["Si", 0.1698, 0.3399, 0.9992], ["Si", 0.3333, 0.6697, 0.0018], ["Si", 0.3363, 0.1722, 0.9997], ["Si", 0.5001, 0.5024, 0.0002], ["Si", 0.6681, 0.8384, 0.0006], ["Si", 0.4991, 0.0056, 0.9999], ["Si", 0.6687, 0.3359, 0.9998], ["Si", 0.8378, 0.6729, 0.0005], ["Si", 0.8353, 0.171, 0.0], ["C", 0.167, 0.6722, 0.0139], ["C", 0.3342, 0.0051, 0.0144], ["C", 0.1686, 0.1716, 0.0134], ["C", 0.3346, 0.5031, 0.0151], ["C", 0.5005, 0.8383, 0.0145], ["C", 0.5028, 0.3369, 0.0147], ["C", 0.667, 0.6699, 0.0143], ["C", 0.835, 0.0042, 0.0146], ["C", 0.6676, 0.1695, 0.0143], ["C", 0.8362, 0.5022, 0.0138], ["C", 0.0018, 0.8387, 0.015], ["C", 0.0028, 0.3365, 0.0143], ["Si", 0.1661, 0.6677, 0.0579], ["Si", 0.3333, 0.0008, 0.0581], ["Si", 0.1669, 0.1675, 0.0578], ["Si", 0.3333, 0.5001, 0.0586], ["Si", 0.5001, 0.8345, 0.0584], ["Si", 0.5006, 0.3338, 0.0583], ["Si", 0.6666, 0.6671, 0.0582], ["Si", 0.8338, 0.0006, 0.0583], ["Si", 0.6667, 0.1671, 0.0582], ["Si", 0.834, 0.5001, 0.0579], ["Si", 0.0005, 0.8344, 0.0582], ["Si", 0.0007, 0.3338, 0.0581], ["C", 0.1667, 0.5, 0.0728], ["C", 0.3333, 0.8333, 0.0728], ["C", 0.1667, 1.0, 0.0728], ["C", 0.3333, 0.3333, 0.0728], ["C", 0.5, 0.6667, 0.0728], ["C", 0.5, 0.1667, 0.0728], ["C", 0.6667, 0.5, 0.0728], ["C", 0.8333, 0.8333, 0.0728], ["C", 0.6667, 1.0, 0.0728], ["C", 0.8333, 0.3333, 0.0728], ["C", 0.0, 0.6667, 0.0728], ["C", 0.0, 0.1667, 0.0728], ["Si", 0.1667, 0.5, 0.1166], ["Si", 0.3333, 0.8333, 0.1166], ["Si", 0.1667, 1.0, 0.1166], ["Si", 0.3333, 0.3333, 0.1166], ["Si", 0.5, 0.6667, 0.1166], ["Si", 0.5, 0.1667, 0.1166], ["Si", 0.6667, 0.5, 0.1166], ["Si", 0.8333, 0.8333, 0.1166], ["Si", 0.6667, 1.0, 0.1166], ["Si", 0.8333, 0.3333, 0.1166], ["Si", 0.0, 0.6667, 0.1166], ["Si", 0.0, 0.1667, 0.1166], ["C", 0.1667, 0.6667, 0.1312], ["C", 0.3333, 0.0, 0.1312], ["C", 0.1667, 0.1667, 0.1312], ["C", 0.3333, 0.5, 0.1312], ["C", 0.5, 0.8333, 0.1312], ["C", 0.5, 0.3333, 0.1312], ["C", 0.6667, 0.6667, 0.1312], ["C", 0.8333, 0.0, 0.1312], ["C", 0.6667, 0.1667, 0.1312], ["C", 0.8333, 0.5, 0.1312], ["C", 0.0, 0.8333, 0.1312], ["C", 0.0, 0.3333, 0.1312], ["Si", 0.1667, 0.6667, 0.1749], ["Si", 0.3333, 0.0, 0.1749], ["Si", 0.1667, 0.1667, 0.1749], ["Si", 0.3333, 0.5, 0.1749], ["Si", 0.5, 0.8333, 0.1749], ["Si", 0.5, 0.3333, 0.1749], ["Si", 0.6667, 0.6667, 0.1749], ["Si", 0.8333, 0.0, 0.1749], ["Si", 0.6667, 0.1667, 0.1749], ["Si", 0.8333, 0.5, 0.1749], ["Si", 0.0, 0.8333, 0.1749], ["Si", 0.0, 0.3333, 0.1749], ["C", 1.0, 0.5, 0.1894], ["C", 0.1667, 0.8333, 0.1894], ["C", 0.0, 0.0, 0.1894], ["C", 0.1667, 0.3333, 0.1894], ["C", 0.3333, 0.6667, 0.1894], ["C", 0.3333, 0.1667, 0.1894], ["C", 0.5, 0.5, 0.1894], ["C", 0.6667, 0.8333, 0.1894], ["C", 0.5, 1.0, 0.1894], ["C", 0.6667, 0.3333, 0.1894], ["C", 0.8333, 0.6667, 0.1894], ["C", 0.8333, 0.1667, 0.1894], ["Si", 1.0, 0.5, 0.2332], ["Si", 0.1667, 0.8333, 0.2332], ["Si", 0.0, 0.0, 0.2332], ["Si", 0.1667, 0.3333, 0.2332], ["Si", 0.3333, 0.6667, 0.2332], ["Si", 0.3333, 0.1667, 0.2332], ["Si", 0.5, 0.5, 0.2332], ["Si", 0.6667, 0.8333, 0.2332], ["Si", 0.5, 1.0, 0.2332], ["Si", 0.6667, 0.3333, 0.2332], ["Si", 0.8333, 0.6667, 0.2332], ["Si", 0.8333, 0.1667, 0.2332], ["C", 0.1667, 0.6667, 0.2478], ["C", 0.3333, 0.0, 0.2478], ["C", 0.1667, 0.1667, 0.2478], ["C", 0.3333, 0.5, 0.2478], ["C", 0.5, 0.8333, 0.2478], ["C", 0.5, 0.3333, 0.2478], ["C", 0.6667, 0.6667, 0.2478], ["C", 0.8333, 0.0, 0.2478], ["C", 0.6667, 0.1667, 0.2478], ["C", 0.8333, 0.5, 0.2478], ["C", 0.0, 0.8333, 0.2478], ["C", 0.0, 0.3333, 0.2478], ["H", 0.1667, 0.6667, 0.2726], ["H", 0.3333, 0.0, 0.2726], ["H", 0.1667, 0.1667, 0.2726], ["H", 0.3333, 0.5, 0.2726], ["H", 0.5, 0.8333, 0.2726], ["H", 0.5, 0.3333, 0.2726], ["H", 0.6667, 0.6667, 0.2726], ["H", 0.8333, 0.0, 0.2726], ["H", 0.6667, 0.1667, 0.2726], ["H", 0.8333, 0.5, 0.2726], ["H", 0.0, 0.8333, 0.2726], ["H", 0.0, 0.3333, 0.2726], ["O", 0.4938, 0.0096, 0.9611], ["O", 0.1885, 0.3611, 0.9606], ["O", 0.6316, 0.169, 0.9093], ["Sc", 0.8326, 0.3443, 0.7002], ["Ti", 0.4434, 0.0105, 0.8198], ["Ti", 0.0217, 0.1827, 0.7033], ["O", 0.4715, 0.1618, 0.7928], ["O", 0.1123, 0.4346, 0.7863], ["Sc", 0.1748, 0.8258, 0.7604], ["Sc", 0.2655, 0.8512, 0.876], ["Ti", 0.9834, 0.9889, 0.7622], ["O", 0.5604, 0.6548, 0.8534], ["O", 0.1646, 0.8601, 0.9614], ["O", 0.0194, 0.679, 0.7938], ["O", 0.8548, 0.6747, 0.6723], ["O", 0.1514, 0.0007, 0.7772], ["O", 0.3383, 0.0383, 0.9059], ["O", 0.3385, 0.6622, 0.6722], ["O", 0.305, 0.0126, 0.8439], ["Sc", 0.1747, 0.53, 0.7008], ["Sc", 0.3647, 0.638, 0.8648], ["O", 0.152, 0.6474, 0.8522], ["O", 0.3264, 0.5234, 0.7245], ["Sc", 0.504, 0.1653, 0.7033], ["Sc", 0.8475, 0.3309, 0.9287], ["Sc", 0.8394, 0.1917, 0.7644], ["O", 0.8416, 0.1702, 0.673], ["O", 0.6656, 0.8518, 0.9628], ["O", 0.1441, 0.1506, 0.7279], ["O", 0.8357, 0.1751, 0.962], ["O", 0.3169, 0.7245, 0.9075], ["O", 0.879, 0.1823, 0.902], ["Sc", 0.3292, 0.1899, 0.8702], ["Sc", 0.8369, 0.0127, 0.9345], ["Sc", 0.4913, 0.8378, 0.938], ["O", 0.1497, 0.3359, 0.6732], ["O", 0.864, 0.0388, 0.7283], ["O", 0.1354, 0.6732, 0.7257], ["Sc", 0.3397, 0.1842, 0.7626], ["Sc", 0.9763, 0.5962, 0.8799], ["O", 0.3345, 0.6682, 0.9637], ["O", 0.9953, 0.0047, 0.9616], ["O", 0.2992, 0.4812, 0.8343], ["O", 0.1471, 0.8311, 0.673], ["O", 0.4855, 0.6726, 0.787], ["Ti", 0.9843, 0.6861, 0.7027], ["O", 0.5065, 0.3593, 0.8443], ["O", 0.9365, 0.9653, 0.9003], ["O", 0.203, 0.187, 0.9097], ["Sc", 0.3021, 0.5106, 0.7682], ["O", 0.4546, 0.8757, 0.8529], ["O", 0.1477, 0.1638, 0.8501], ["O", 0.8086, 0.0089, 0.8523], ["O", 0.8366, 0.5169, 0.7244], ["Ti", 0.6738, 0.4992, 0.7454], ["O", 0.5044, 0.5061, 0.6717], ["Sc", 0.1739, 0.0083, 0.6989], ["O", 0.0174, 0.8388, 0.7278], ["O", 0.0169, 0.4927, 0.9611], ["O", 0.6827, 0.6435, 0.9043], ["Ti", 0.9772, 0.1467, 0.8698], ["Ti", 0.3232, 0.3422, 0.9321], ["Ti", 0.5227, 0.8487, 0.7709], ["O", 0.0453, 0.4764, 0.9051], ["Sc", 0.6833, 0.5284, 0.9388], ["O", 0.6604, 0.8332, 0.6726], ["O", 0.6445, 0.6319, 0.7318], ["O", 0.9847, 0.1336, 0.7836], ["Ti", 0.1957, 0.5424, 0.931], ["Ti", 0.8612, 0.684, 0.8081], ["O", 0.3321, 0.3521, 0.785], ["O", 0.3272, 0.0277, 0.7298], ["O", 0.3452, 0.1837, 0.9613], ["O", 0.4875, 0.3325, 0.9103], ["Sc", 0.662, 0.3236, 0.8133], ["O", 0.0769, 0.7945, 0.8967], ["O", 0.6428, 0.8989, 0.9049], ["O", 0.3611, 0.8623, 0.785], ["O", 0.6127, 0.1491, 0.8393], ["O", 0.6665, 0.3217, 0.6726], ["O", 0.3436, 0.1584, 0.6728], ["O", 0.6661, 0.0135, 0.7841], ["O", 0.9977, 0.3289, 0.7228], ["Sc", 0.0061, 0.4837, 0.8168], ["O", 0.494, 0.4893, 0.9622], ["O", 0.0171, 0.0319, 0.673], ["O", 0.8389, 0.6747, 0.9633], ["O", 0.5206, 0.3232, 0.7354], ["Sc", 0.4892, 0.5175, 0.818], ["O", 0.8414, 0.7135, 0.8494], ["Ti", 0.4889, 0.1652, 0.9311], ["Sc", 0.7532, 0.8142, 0.8756], ["Sc", 0.6675, 0.5013, 0.8726], ["O", 0.8246, 0.3412, 0.7883], ["O", 0.6664, 0.3313, 0.961], ["Sc", 0.1107, 0.9548, 0.9272], ["O", 0.7914, 0.4698, 0.9056], ["O", 0.8615, 0.8262, 0.7851], ["O", 0.9985, 0.5104, 0.6727], ["O", 0.8284, 0.4772, 0.8418], ["O", 0.519, 0.013, 0.6737], ["O", 0.3126, 0.4834, 0.9083], ["O", 0.9973, 0.2982, 0.8439], ["Sc", 0.1421, 0.2876, 0.8146], ["Sc", 0.6764, 0.9936, 0.7016], ["O", 0.5323, 0.8349, 0.7293], ["Sc", 0.6609, 0.0514, 0.8733], ["Sc", 0.512, 0.6505, 0.7005], ["O", 0.6816, 0.5231, 0.7911], ["O", 0.688, 0.1724, 0.725]]}, "structure_after_r2scan": {"lattice_angstrom": [[9.228, 5.328, 0.0], [-9.228, 5.328, 0.0], [0.0, 0.0, 43.186]], "sites_fractional": [["Si", 0.9989, 0.5018, 0.6337], ["Si", 0.1639, 0.8325, 0.6345], ["Si", 0.0014, 0.0041, 0.6344], ["Si", 0.1664, 0.3348, 0.6348], ["Si", 0.3344, 0.6661, 0.6344], ["Si", 0.336, 0.1667, 0.6343], ["Si", 0.5003, 0.499, 0.6346], ["Si", 0.6656, 0.8314, 0.6345], ["Si", 0.502, 0.9994, 0.6353], ["Si", 0.6659, 0.3318, 0.6343], ["Si", 0.8343, 0.668, 0.6346], ["Si", 0.8339, 0.1665, 0.6341], ["C", 0.1667, 0.6673, 0.6204], ["C", 0.3337, 0.9981, 0.6207], ["C", 0.1692, 0.1691, 0.6204], ["C", 0.3328, 0.4992, 0.6199], ["C", 0.5, 0.8332, 0.6201], ["C", 0.5007, 0.3327, 0.62], ["C", 0.6677, 0.6668, 0.6202], ["C", 0.8331, 0.9998, 0.6204], ["C", 0.6674, 0.166, 0.6199], ["C", 0.8322, 0.4999, 0.6201], ["C", 1.0, 0.8362, 0.62], ["C", 0.9994, 0.3344, 0.6201], ["Si", 0.1668, 0.6669, 0.5764], ["Si", 0.3334, 0.9993, 0.5766], ["Si", 0.1675, 0.1674, 0.5764], ["Si", 0.333, 0.4995, 0.5764], ["Si", 0.4998, 0.8333, 0.5764], ["Si", 0.5, 0.3332, 0.5764], ["Si", 0.667, 0.6668, 0.5765], ["Si", 0.8331, 0.9996, 0.5764], ["Si", 0.6667, 0.1663, 0.5763], ["Si", 0.8328, 0.4997, 0.5763], ["Si", 0.9998, 0.8341, 0.5763], ["Si", 0.9998, 0.3336, 0.5763], ["C", 0.1667, 0.5, 0.5618], ["C", 0.3333, 0.8333, 0.5618], ["C", 0.1667, 1.0, 0.5618], ["C", 0.3333, 0.3333, 0.5618], ["C", 0.5, 0.6667, 0.5618], ["C", 0.5, 0.1667, 0.5618], ["C", 0.6667, 0.5, 0.5618], ["C", 0.8333, 0.8333, 0.5618], ["C", 0.6667, 1.0, 0.5618], ["C", 0.8333, 0.3333, 0.5618], ["C", 0.0, 0.6667, 0.5618], ["C", 0.0, 0.1667, 0.5618], ["Si", 0.1667, 0.5, 0.518], ["Si", 0.3333, 0.8333, 0.518], ["Si", 0.1667, 1.0, 0.518], ["Si", 0.3333, 0.3333, 0.518], ["Si", 0.5, 0.6667, 0.518], ["Si", 0.5, 0.1667, 0.518], ["Si", 0.6667, 0.5, 0.518], ["Si", 0.8333, 0.8333, 0.518], ["Si", 0.6667, 1.0, 0.518], ["Si", 0.8333, 0.3333, 0.518], ["Si", 0.0, 0.6667, 0.518], ["Si", 0.0, 0.1667, 0.518], ["C", 0.1667, 0.6667, 0.5034], ["C", 0.3333, 0.0, 0.5034], ["C", 0.1667, 0.1667, 0.5034], ["C", 0.3333, 0.5, 0.5034], ["C", 0.5, 0.8333, 0.5034], ["C", 0.5, 0.3333, 0.5034], ["C", 0.6667, 0.6667, 0.5034], ["C", 0.8333, 0.0, 0.5034], ["C", 0.6667, 0.1667, 0.5034], ["C", 0.8333, 0.5, 0.5034], ["C", 0.0, 0.8333, 0.5034], ["C", 0.0, 0.3333, 0.5034], ["Si", 0.1667, 0.6667, 0.4596], ["Si", 0.3333, 0.0, 0.4596], ["Si", 0.1667, 0.1667, 0.4596], ["Si", 0.3333, 0.5, 0.4596], ["Si", 0.5, 0.8333, 0.4596], ["Si", 0.5, 0.3333, 0.4596], ["Si", 0.6667, 0.6667, 0.4596], ["Si", 0.8333, 0.0, 0.4596], ["Si", 0.6667, 0.1667, 0.4596], ["Si", 0.8333, 0.5, 0.4596], ["Si", 0.0, 0.8333, 0.4596], ["Si", 0.0, 0.3333, 0.4596], ["C", 1.0, 0.5, 0.4452], ["C", 0.1667, 0.8333, 0.4452], ["C", 0.0, 0.0, 0.4452], ["C", 0.1667, 0.3333, 0.4452], ["C", 0.3333, 0.6667, 0.4452], ["C", 0.3333, 0.1667, 0.4452], ["C", 0.5, 0.5, 0.4452], ["C", 0.6667, 0.8333, 0.4452], ["C", 0.5, 1.0, 0.4452], ["C", 0.6667, 0.3333, 0.4452], ["C", 0.8333, 0.6667, 0.4452], ["C", 0.8333, 0.1667, 0.4452], ["Si", 1.0, 0.5, 0.4014], ["Si", 0.1667, 0.8333, 0.4014], ["Si", 0.0, 0.0, 0.4014], ["Si", 0.1667, 0.3333, 0.4014], ["Si", 0.3333, 0.6667, 0.4014], ["Si", 0.3333, 0.1667, 0.4014], ["Si", 0.5, 0.5, 0.4014], ["Si", 0.6667, 0.8333, 0.4014], ["Si", 0.5, 1.0, 0.4014], ["Si", 0.6667, 0.3333, 0.4014], ["Si", 0.8333, 0.6667, 0.4014], ["Si", 0.8333, 0.1667, 0.4014], ["C", 0.1667, 0.6667, 0.3867], ["C", 0.3333, 0.0, 0.3867], ["C", 0.1667, 0.1667, 0.3867], ["C", 0.3333, 0.5, 0.3867], ["C", 0.5, 0.8333, 0.3867], ["C", 0.5, 0.3333, 0.3867], ["C", 0.6667, 0.6667, 0.3867], ["C", 0.8333, 0.0, 0.3867], ["C", 0.6667, 0.1667, 0.3867], ["C", 0.8333, 0.5, 0.3867], ["C", 0.0, 0.8333, 0.3867], ["C", 0.0, 0.3333, 0.3867], ["H", 0.1667, 0.6667, 0.362], ["H", 0.3333, 0.0, 0.362], ["H", 0.1667, 0.1667, 0.362], ["H", 0.3333, 0.5, 0.362], ["H", 0.5, 0.8333, 0.362], ["H", 0.5, 0.3333, 0.362], ["H", 0.6667, 0.6667, 0.362], ["H", 0.8333, 0.0, 0.362], ["H", 0.6667, 0.1667, 0.362], ["H", 0.8333, 0.5, 0.362], ["H", 0.0, 0.8333, 0.362], ["H", 0.0, 0.3333, 0.362], ["Si", 0.0025, 0.4983, 0.9996], ["Si", 0.1632, 0.835, 0.9981], ["Si", 0.9985, 0.9977, 0.9992], ["Si", 0.1675, 0.3342, 0.0003], ["Si", 0.332, 0.6657, 0.0027], ["Si", 0.3339, 0.1671, 0.0002], ["Si", 0.4988, 0.4974, 0.0001], ["Si", 0.6644, 0.8326, 0.0005], ["Si", 0.4974, 0.0007, 0.0003], ["Si", 0.6665, 0.3309, 0.9998], ["Si", 0.8344, 0.6681, 0.9998], ["Si", 0.8328, 0.165, 0.0004], ["C", 0.1651, 0.6678, 0.0141], ["C", 0.3315, 0.9999, 0.0142], ["C", 0.1662, 0.1664, 0.0136], ["C", 0.3335, 0.499, 0.0152], ["C", 0.4987, 0.8344, 0.0149], ["C", 0.5008, 0.3323, 0.0148], ["C", 0.6651, 0.6658, 0.0142], ["C", 0.8329, 0.9988, 0.0144], ["C", 0.6661, 0.1653, 0.0144], ["C", 0.8344, 0.4988, 0.0135], ["C", 0.9991, 0.8336, 0.0146], ["C", 0.0002, 0.3317, 0.0146], ["Si", 0.1657, 0.6671, 0.058], ["Si", 0.3327, 0.9998, 0.058], ["Si", 0.1664, 0.1664, 0.0579], ["Si", 0.3334, 0.4994, 0.0586], ["Si", 0.4999, 0.8339, 0.0586], ["Si", 0.5003, 0.333, 0.0583], ["Si", 0.6663, 0.6665, 0.058], ["Si", 0.8334, 0.9995, 0.0581], ["Si", 0.6664, 0.1664, 0.0582], ["Si", 0.8337, 0.4996, 0.0578], ["Si", 0.9999, 0.8334, 0.058], ["Si", 0.0001, 0.3329, 0.0582], ["C", 0.1667, 0.5, 0.0728], ["C", 0.3333, 0.8333, 0.0728], ["C", 0.1667, 1.0, 0.0728], ["C", 0.3333, 0.3333, 0.0728], ["C", 0.5, 0.6667, 0.0728], ["C", 0.5, 0.1667, 0.0728], ["C", 0.6667, 0.5, 0.0728], ["C", 0.8333, 0.8333, 0.0728], ["C", 0.6667, 1.0, 0.0728], ["C", 0.8333, 0.3333, 0.0728], ["C", 0.0, 0.6667, 0.0728], ["C", 0.0, 0.1667, 0.0728], ["Si", 0.1667, 0.5, 0.1166], ["Si", 0.3333, 0.8333, 0.1166], ["Si", 0.1667, 1.0, 0.1166], ["Si", 0.3333, 0.3333, 0.1166], ["Si", 0.5, 0.6667, 0.1166], ["Si", 0.5, 0.1667, 0.1166], ["Si", 0.6667, 0.5, 0.1166], ["Si", 0.8333, 0.8333, 0.1166], ["Si", 0.6667, 1.0, 0.1166], ["Si", 0.8333, 0.3333, 0.1166], ["Si", 0.0, 0.6667, 0.1166], ["Si", 0.0, 0.1667, 0.1166], ["C", 0.1667, 0.6667, 0.1312], ["C", 0.3333, 0.0, 0.1312], ["C", 0.1667, 0.1667, 0.1312], ["C", 0.3333, 0.5, 0.1312], ["C", 0.5, 0.8333, 0.1312], ["C", 0.5, 0.3333, 0.1312], ["C", 0.6667, 0.6667, 0.1312], ["C", 0.8333, 0.0, 0.1312], ["C", 0.6667, 0.1667, 0.1312], ["C", 0.8333, 0.5, 0.1312], ["C", 0.0, 0.8333, 0.1312], ["C", 0.0, 0.3333, 0.1312], ["Si", 0.1667, 0.6667, 0.1749], ["Si", 0.3333, 0.0, 0.1749], ["Si", 0.1667, 0.1667, 0.1749], ["Si", 0.3333, 0.5, 0.1749], ["Si", 0.5, 0.8333, 0.1749], ["Si", 0.5, 0.3333, 0.1749], ["Si", 0.6667, 0.6667, 0.1749], ["Si", 0.8333, 0.0, 0.1749], ["Si", 0.6667, 0.1667, 0.1749], ["Si", 0.8333, 0.5, 0.1749], ["Si", 0.0, 0.8333, 0.1749], ["Si", 0.0, 0.3333, 0.1749], ["C", 1.0, 0.5, 0.1894], ["C", 0.1667, 0.8333, 0.1894], ["C", 0.0, 0.0, 0.1894], ["C", 0.1667, 0.3333, 0.1894], ["C", 0.3333, 0.6667, 0.1894], ["C", 0.3333, 0.1667, 0.1894], ["C", 0.5, 0.5, 0.1894], ["C", 0.6667, 0.8333, 0.1894], ["C", 0.5, 1.0, 0.1894], ["C", 0.6667, 0.3333, 0.1894], ["C", 0.8333, 0.6667, 0.1894], ["C", 0.8333, 0.1667, 0.1894], ["Si", 1.0, 0.5, 0.2332], ["Si", 0.1667, 0.8333, 0.2332], ["Si", 0.0, 0.0, 0.2332], ["Si", 0.1667, 0.3333, 0.2332], ["Si", 0.3333, 0.6667, 0.2332], ["Si", 0.3333, 0.1667, 0.2332], ["Si", 0.5, 0.5, 0.2332], ["Si", 0.6667, 0.8333, 0.2332], ["Si", 0.5, 1.0, 0.2332], ["Si", 0.6667, 0.3333, 0.2332], ["Si", 0.8333, 0.6667, 0.2332], ["Si", 0.8333, 0.1667, 0.2332], ["C", 0.1667, 0.6667, 0.2478], ["C", 0.3333, 0.0, 0.2478], ["C", 0.1667, 0.1667, 0.2478], ["C", 0.3333, 0.5, 0.2478], ["C", 0.5, 0.8333, 0.2478], ["C", 0.5, 0.3333, 0.2478], ["C", 0.6667, 0.6667, 0.2478], ["C", 0.8333, 0.0, 0.2478], ["C", 0.6667, 0.1667, 0.2478], ["C", 0.8333, 0.5, 0.2478], ["C", 0.0, 0.8333, 0.2478], ["C", 0.0, 0.3333, 0.2478], ["H", 0.1667, 0.6667, 0.2726], ["H", 0.3333, 0.0, 0.2726], ["H", 0.1667, 0.1667, 0.2726], ["H", 0.3333, 0.5, 0.2726], ["H", 0.5, 0.8333, 0.2726], ["H", 0.5, 0.3333, 0.2726], ["H", 0.6667, 0.6667, 0.2726], ["H", 0.8333, 0.0, 0.2726], ["H", 0.6667, 0.1667, 0.2726], ["H", 0.8333, 0.5, 0.2726], ["H", 0.0, 0.8333, 0.2726], ["H", 0.0, 0.3333, 0.2726], ["O", 0.4916, 0.0019, 0.9616], ["O", 0.1836, 0.3503, 0.9615], ["O", 0.6325, 0.1647, 0.9095], ["Sc", 0.8309, 0.3401, 0.6999], ["Ti", 0.4569, 0.016, 0.8214], ["Ti", 0.0167, 0.1788, 0.702], ["O", 0.4926, 0.1673, 0.7908], ["O", 0.1554, 0.4543, 0.7942], ["Sc", 0.1799, 0.827, 0.7595], ["Sc", 0.2773, 0.8502, 0.8755], ["Ti", 0.9901, 0.9939, 0.7602], ["O", 0.5, 0.659, 0.8564], ["O", 0.1568, 0.846, 0.9609], ["O", 0.0197, 0.6844, 0.793], ["O", 0.8521, 0.6723, 0.6722], ["O", 0.153, 0.0006, 0.7765], ["O", 0.3346, 0.011, 0.9092], ["O", 0.3349, 0.6588, 0.6722], ["O", 0.3198, 0.0258, 0.8442], ["Sc", 0.1719, 0.5264, 0.7013], ["Sc", 0.2987, 0.5574, 0.8707], ["O", 0.1629, 0.6293, 0.8514], ["O", 0.3237, 0.5182, 0.7241], ["Sc", 0.5006, 0.1612, 0.7023], ["Sc", 0.8465, 0.3112, 0.9292], ["Sc", 0.8294, 0.1772, 0.7637], ["O", 0.8391, 0.1662, 0.673], ["O", 0.6553, 0.8414, 0.9626], ["O", 0.138, 0.1452, 0.727], ["O", 0.8331, 0.1638, 0.9624], ["O", 0.3053, 0.7049, 0.9077], ["O", 0.8721, 0.1611, 0.9024], ["Sc", 0.3219, 0.2099, 0.8649], ["Sc", 0.8281, 0.9947, 0.9345], ["Sc", 0.4799, 0.828, 0.937], ["O", 0.1474, 0.3324, 0.673], ["O", 0.8595, 0.0354, 0.7275], ["O", 0.1333, 0.6702, 0.7257], ["Sc", 0.3504, 0.1807, 0.7641], ["Sc", 0.9961, 0.5762, 0.8822], ["O", 0.3322, 0.6626, 0.9646], ["O", 0.9936, 0.9961, 0.9611], ["O", 0.3075, 0.392, 0.8478], ["O", 0.1457, 0.8284, 0.6728], ["O", 0.4851, 0.6608, 0.789], ["Ti", 0.9844, 0.6848, 0.7018], ["O", 0.5326, 0.3605, 0.8426], ["O", 0.92, 0.9379, 0.9002], ["O", 0.1976, 0.1736, 0.9073], ["Sc", 0.3181, 0.4943, 0.768], ["O", 0.4683, 0.9012, 0.8529], ["O", 0.1195, 0.1119, 0.8469], ["O", 0.7973, 0.9879, 0.8519], ["O", 0.8353, 0.513, 0.7232], ["Ti", 0.6689, 0.4942, 0.7417], ["O", 0.502, 0.502, 0.6716], ["Sc", 0.1721, 0.0061, 0.6985], ["O", 0.0175, 0.8373, 0.7269], ["O", 0.0167, 0.4853, 0.9615], ["O", 0.6777, 0.62, 0.9005], ["Ti", 0.969, 0.1112, 0.8702], ["Ti", 0.3201, 0.3184, 0.933], ["Ti", 0.5177, 0.8378, 0.7725], ["O", 0.055, 0.4499, 0.9058], ["Sc", 0.6783, 0.5147, 0.938], ["O", 0.6571, 0.8303, 0.6725], ["O", 0.6391, 0.6307, 0.731], ["O", 0.9866, 0.1358, 0.782], ["Ti", 0.1918, 0.5209, 0.936], ["Ti", 0.8479, 0.6818, 0.8035], ["O", 0.3387, 0.3404, 0.7878], ["O", 0.3255, 0.0226, 0.7294], ["O", 0.3397, 0.1752, 0.9616], ["O", 0.4822, 0.3175, 0.911], ["Sc", 0.6743, 0.3243, 0.8112], ["O", 0.0752, 0.7813, 0.8926], ["O", 0.6333, 0.8906, 0.905], ["O", 0.3624, 0.862, 0.7856], ["O", 0.6338, 0.1615, 0.8388], ["O", 0.6651, 0.319, 0.6724], ["O", 0.3408, 0.1548, 0.6724], ["O", 0.6633, 0.0034, 0.785], ["O", 0.9963, 0.326, 0.7227], ["Sc", 0.0203, 0.505, 0.8135], ["O", 0.4942, 0.4811, 0.9622], ["O", 0.0144, 0.0277, 0.6726], ["O", 0.8297, 0.6662, 0.9625], ["O", 0.5123, 0.3184, 0.7331], ["Sc", 0.5012, 0.5265, 0.8243], ["O", 0.7398, 0.6645, 0.839], ["Ti", 0.4837, 0.1491, 0.9315], ["Sc", 0.7061, 0.786, 0.8745], ["Sc", 0.6897, 0.4826, 0.8717], ["O", 0.8467, 0.3416, 0.7883], ["O", 0.6637, 0.3235, 0.9611], ["Sc", 0.1003, 0.9332, 0.9258], ["O", 0.8056, 0.4608, 0.9068], ["O", 0.8567, 0.8249, 0.7811], ["O", 0.9968, 0.5075, 0.6726], ["O", 0.8539, 0.4942, 0.8426], ["O", 0.5167, 0.0088, 0.6735], ["O", 0.3148, 0.4694, 0.9128], ["O", 0.0044, 0.279, 0.8476], ["Sc", 0.1354, 0.269, 0.8167], ["Sc", 0.6697, 0.9867, 0.7018], ["O", 0.5285, 0.83, 0.7305], ["Sc", 0.6684, 0.0559, 0.8733], ["Sc", 0.5065, 0.6468, 0.6996], ["O", 0.6936, 0.5142, 0.7858], ["O", 0.6847, 0.1684, 0.7249]]}, "definitions": "The barrier for holes is the channel's valence edge less the insulator's, and that for electrons is the insulator's conduction edge less the channel's. By our own rule, the glass's valence edge passes over one filled level for every 20 anions, which in oxides usually puts it 0.2 to 0.7 eV under the highest, and with nitrogen can put it further. Its conduction edge passes over up to as many empty levels that are spread over fewer than ten atoms.", "run_times": ["r²SCAN and HSE06 on the channel's crystal (8 atoms): 8 s on 16 vCPUs (Intel Xeon).", "melt, quench and vibrations of the glass with PET-MAD, 6 runs (106 atoms): 1,505 to 1,633 s each on 4 vCPUs (AMD EPYC).", "r²SCAN relaxation of the glass in the DFT code, 6 runs (106 atoms): 183 to 1,069 s each on 16 vCPUs (Intel Xeon).", "levels of the glass in the DFT code, once with HSE06 and twice with dielectric-dependent PBE0, 6 runs (106 atoms): 394 to 716 s each on 16 vCPUs (Intel Xeon).", "melt and quench of the insulator on the channel with PET-MAD, 10 runs (278 atoms): 674 to 1,589 s each on 16 vCPUs (AMD EPYC, Intel Xeon).", "r²SCAN relaxation of the stack in the DFT code, 10 runs (374 atoms): 216 to 504 s each on 16 vCPUs (Intel Xeon)."]}